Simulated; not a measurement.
{"formula": "Ba3SrSn2", "space_group": "Ibam", "property": "electric field gradients and quadrupole couplings", "method": {"name": "r²SCAN", "program": "dft", "known_error": "In our tests on 74 crystals, 83 quadrupole couplings of various elements lay typically 10% from the measured ones, and within 25% four times in five, though small ones can be far off."}, "notes": ["The gradients are for atoms at rest. Vzz is the tensor's principal value of largest size. A coupling is the size of eQVzz/h, for the isotope's tabulated quadrupole moment Q (Stone, IAEA, INDC(NDS)-0833, 2021). A site's number counts its element's sites in the structure's order.", "Spin–orbit coupling is left out, which can move the gradients at and beside Sn. In our tests it moved some heavy elements' by next to nothing, and Bi's in Bi₂Se₃ by over half.", "The remaining notes are on the crystal's structure and ground state.", "The ground state's two gaps alone don't show whether spin–orbit coupling has inverted the bands."], "caution": "The crystal's structure or ground state is in some doubt; see the notes after the results.", "values": {"sites": {"Ba1": {"Vzz_1e21_V_per_m2": 6.6, "asymmetry": 0.36, "Vzz_axis": "along c (towards a neighbouring Ba)", "isotope": "137Ba", "quadrupole_coupling_size_MHz": 37.6, "highest_NQR_line_MHz": 19.2}, "Ba2": {"Vzz_1e21_V_per_m2": 5.98, "asymmetry": 0.05, "Vzz_axis": "at 27° to its shortest bond (to Sn)", "isotope": "137Ba", "quadrupole_coupling_size_MHz": 34.1, "highest_NQR_line_MHz": 17.1}, "Sr": {"Vzz_1e21_V_per_m2": 1.57, "asymmetry": 0.68, "isotope": "87Sr", "quadrupole_coupling_size_MHz": 11.6, "highest_NQR_line_MHz": 1.85}, "Sn": {"Vzz_1e21_V_per_m2": 2.79, "asymmetry": 0.04}}}, "structure": {"cell": {"a": 7.853, "b": 17.577, "c": 7.721}, "sites": [["Ba", "4a", 0, 0, 0.25], ["Ba", "8j", 0.2313, 0.3152, 0], ["Sr", "4b", 0.5, 0, 0.25], ["Sn", "8j", 0.2376, 0.6201, 0]], "relaxed_in": "r²SCAN", "starting_structure": "a calculated one from the Alexandria database"}, "ground_state": {"method": "r²SCAN", "program": "dft", "energy_above_hull_meV_per_atom": 66, "magnetic_order": "none"}, "notes_on_the_results": {"notes": ["The remaining notes are on the crystal's structure and ground state.", "In r²SCAN, a gap as narrow as this crystal's is often half the real one, or less."]}, "run_times": {"this_property": ["r²SCAN single point with electric field gradients (12 atoms, 75 k-points): 21 s on 4 vCPUs (AMD EPYC)."]}}